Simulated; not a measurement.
{"formula": "NiCoGaO4", "space_group": "P4_122", "property": "lattice thermal conductivity", "of": {"temperature_K": 600}, "method": {"name": "the phonons' Boltzmann equation with three-phonon, four-phonon and isotope scattering but none by spins, and wave-like tunnelling between branches, on forces from r²SCAN+U", "program": "The DFT code, phono3py 4.13 and FourPhonon 1.3, with our own scripts for the force constants", "known_error": "In our test of r²SCAN near 300 K on 44 crystals that are bonded in three dimensions, it lay typically 13% above single crystals' measured values and 50% above polycrystals', and one in ten was off by a factor of 2. None of those was a metal or a magnet, or held hydrogen."}, "notes": ["The conductivity is a mean over directions, for the perfect lattice as it is at 0 K, whether or not that survives to this temperature.", "The force constants were fitted to the forces in 26 randomly displaced supercells, with Born charges found by perturbation theory with PBEsol+U, on the crystal as relaxed in that, with a U of 3.32 eV on Co and 6.2 eV on Ni.", "The strongest bonds set the cubic forces' share, which says little of a loosely held atom.", "The carriers' medians are weighted by the heat that each mode carries, and that of the free path needn't be the product of the other two. These medians follow whichever modes still carry the heat, so more scattering can raise them.", "Branches are counted from the lowest at each wavevector.", "The phonons' mesh has 245 wavevectors, and a listed mode's share of the heat is that of all its equivalent wavevectors together. The modes nearest Γ also stand for the longer waves that the mesh misses, so their shares, and those of the lowest frequencies, depend on the mesh.", "Tunnelling between branches is in the conductivity, and is left out of the shares of the heat and of the medians.", "The crystal is taken as perfectly ordered, and any mixing of its elements on one kind of site, as in a solid solution, would usually lower the conductivity, and greatly if their masses differ widely.", "An element's sites are numbered in the order in which the structure lists them.", "The heat capacity and the diffusivity too are the vibrations' alone.", "Wavevectors q are in the reciprocal axes of the conventional cell.", "The remaining notes are on the crystal's structure and ground state.", "In our tests on oxides of divalent Mn or Ni, the gap in r²SCAN with a U was mostly too narrow, by up to 1.8 eV.", "r²SCAN+U can choose the wrong magnetic order, or give one to a crystal that really has none."], "caution": "Some of these results are doubtful; see the notes after them.", "values": {"conductivity_W_per_m_K": 20, "conductivity_by_axis_W_per_m_K": {"a": 20, "b": 20, "c": 20}, "isotopically_pure_conductivity_W_per_m_K": 20, "conductivity_in_100_nm_grains_W_per_m_K": 9.8, "frequency_below_which_heat_is_carried_in_100_nm_grains_cm-1": {"50%": 105, "90%": 212}, "percent_of_heat_by_the_lowest_three_branches_in_100_nm_grains": 64, "lattice_thermal_diffusivity_mm2_per_s": 5.1, "isochoric_heat_capacity_MJ_per_m3_K": 3.91, "heat_carriers": {"median_free_path_nm": 110, "median_speed_km_per_s": 4.0, "median_lifetime_ps": 20, "percent_of_heat_capacity_that_carries_half_the_heat": 0.5}, "frequency_below_which_heat_is_carried_cm-1": {"50%": 83, "90%": 146}, "percent_of_heat_by_frequency_cm-1": {"0 to 50": 26, "50 to 75": 19, "75 to 100": 18, "100 to 125": 16, "125 to 150": 12, "150 to 175": 3, "175 to 200": 1, "200 to 225": 1, "over 225": 4}, "percent_of_heat_by_branch": {"1": 23, "2": 33, "3": 23, "4": 6, "5": 5, "6": 1, "7 to 84": 9}, "modes_that_carry_the_most_heat": [{"branch": 2, "at": "q = (1/7, 0, 0)", "equivalent_wavevectors": 4, "frequency_cm-1": 35, "speed_km_per_s": 4.2, "lifetime_ps": 150, "percent_of_heat": 6.3}, {"branch": 3, "at": "q = (1/7, 0, 0)", "equivalent_wavevectors": 4, "frequency_cm-1": 62, "speed_km_per_s": 7.4, "lifetime_ps": 41, "percent_of_heat": 5.4}, {"branch": 3, "at": "q = (1/7, 0, 1/5)", "equivalent_wavevectors": 8, "frequency_cm-1": 88, "speed_km_per_s": 7.3, "lifetime_ps": 22, "percent_of_heat": 4.9}, {"branch": 2, "at": "q = (1/7, 0, 1/5)", "equivalent_wavevectors": 8, "frequency_cm-1": 45, "speed_km_per_s": 3.8, "lifetime_ps": 56, "percent_of_heat": 3.4}, {"branch": 1, "at": "q = (0, 0, 1/5)", "equivalent_wavevectors": 2, "frequency_cm-1": 34, "speed_km_per_s": 4.2, "lifetime_ps": 160, "percent_of_heat": 3.3}, {"branch": 3, "at": "q = (1/7, 1/7, 1/5)", "equivalent_wavevectors": 8, "frequency_cm-1": 105, "speed_km_per_s": 7.0, "lifetime_ps": 18, "percent_of_heat": 3.2}, {"branch": 2, "at": "q = (0, 0, 1/5)", "equivalent_wavevectors": 2, "frequency_cm-1": 35, "speed_km_per_s": 4.1, "lifetime_ps": 150, "percent_of_heat": 3.0}, {"branch": 1, "at": "q = (1/7, 1/7, 0)", "equivalent_wavevectors": 4, "frequency_cm-1": 49, "speed_km_per_s": 4.2, "lifetime_ps": 77, "percent_of_heat": 2.7}], "heat_capacity_weighted_anharmonic_linewidth_percent_of_frequency": 1.2, "cubic_forces_at_classical_thermal_displacements_percent_of_harmonic": 21, "four_phonon_percent_of_heat_carrying_phonons_scattering": 4, "tunnelling_percent_of_conductivity": 3}, "structure": {"cell": {"a": 5.779, "c": 8.102}, "sites": [["Ni", "4a", 0, 0.2489, 0], ["Co", "4b", 0.5, 0.2518, 0], ["Ga", "4c", 0.2533, 0.2533, 0.375], ["O", "8d", 0.0173, 0.264, 0.748], ["O", "8d", 0.2631, 0.486, 0.9868]], "relaxed_in": "r²SCAN+U (U = 2.4 eV on Ni and 2.3 eV on Co)", "starting_structure": "a guess, made by putting other elements into another crystal's structure, and relaxing or resizing it with learned potentials"}, "ground_state": {"method": "r²SCAN+U", "program": "dft", "energy_above_hull_meV_per_atom": 0, "magnetic_order": "antiferromagnetic"}, "notes_on_the_results": {"notes": ["Those differ slightly, which adds to the error of any difference between the runs, and can by itself fail a check.", "The forces are those of the antiferromagnetic state that was calculated, at 0 K. Its spins or orbitals then have less symmetry than the crystal, so the fit averages the force constants over their domains, and misses the harmonic forces by 0.9%. Heat that the spins carry is left out, and so is their scattering of phonons. That scattering would lower the lattice's part, above all where the spins are disordered. In our test at 300 K, MnF₂, MnO and MnTe, and NiO and Fe₂O₃ with a U, came out at 0.7 to 1.4 times their measured conductivities, but Cr₂O₃ at 3.4 times.", "The conductivity would be 5% higher without four-phonon scattering, and unchanged in the relaxation-time approximation.", "Our own correction for the longest sound waves, which phono3py's mesh samples poorly, gives 17% of the conductivity.", "The grains' walls are taken to scatter every phonon. The conductivity in grains includes 0.62 W/(m K) of tunnelling, which was calculated again with the walls' scattering added to the modes' widths.", "Tunnelling isn't calculated again for the mean values without four-phonon scattering and with one isotope of each element, but is held at 0.61 W/(m K).", "By the fitted force constants, the lowest optical mode at Γ is 142 cm⁻¹, moving the atoms mostly perpendicular to c, with 43% of its kinetic energy on Ga, 32% on Ni, 15% on O and 11% on Co; and the lowest mode of the waves that double the cell, at Z, is 84 cm⁻¹, moving the atoms mostly perpendicular to c, with 30% of its kinetic energy on Ga, 25% on Ni, 24% on O (12% on O1 and 12% on O2) and 22% on Co. A mode can be low because its atoms are heavy, so these shares needn't show which atom is held most loosely.", "A separate calculation of its harmonic spectrum, by frozen waves, found no imaginary mode at its own wavevectors."]}, "run_times": {"this_property": ["Drawing of randomly displaced supercells: 5 s on 4 vCPUs (AMD EPYC).", "r²SCAN+U single point, 28 runs (spin-polarised): from 4.3 min (168 atoms, 4 k-points) to 30 min (224 atoms, 4 k-points) on 16 vCPUs, summing to 5.9 h.", "r²SCAN+U single point, with its SCF unconverged, 2 runs (224 atoms, 4 k-points, spin-polarised): 46 to 55 min each on 32 vCPUs (AMD EPYC).", "r²SCAN+U single point, 2 runs (224 atoms, 4 k-points, spin-polarised): 6.4 to 12 h each on 32 vCPUs (Intel Xeon).", "PBEsol+U single point, 2 runs (56 atoms, spin-polarised): 24 s (3×3×3 k-mesh) and 56 s (5×5×5 k-mesh) on 16 vCPUs (AMD EPYC).", "PBEsol+U relaxation (56 atoms, 3×3×3 k-mesh, spin-polarised, 6 steps): 45 s on 16 vCPUs (AMD EPYC).", "PBEsol+U single point with band energies, 3 runs (56 atoms, 5×5×5 k-mesh, spin-polarised): from 89 s (bands at 27 k-points) to 2.1 min (bands at 52 k-points) on 16 vCPUs (AMD EPYC), summing to 5.6 min.", "PBEsol+U DFPT permittivity and Born charges with their ground state (56 atoms, 36 k-points, further k-points of its own for the field's response, spin-polarised): 3.1 min on 16 vCPUs (AMD EPYC).", "phono3py and FourPhonon, phonon Boltzmann transport with three-phonon scattering and randomly sampled four-phonon processes, after a fit of force constants to given forces (28 atoms, 245 three-phonon q-points): 4.6 min on 16 vCPUs (AMD EPYC).", "Together these used 733 vCPU-hours."]}}